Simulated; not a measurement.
{"formula": "Ag5ScF8", "space_group": "I-4", "property": "electric field gradients and quadrupole couplings", "method": {"name": "r²SCAN", "program": "dft", "known_error": "In our tests on 74 crystals, 83 quadrupole couplings of various elements lay typically 10% from the measured ones, and within 25% four times in five, though small ones can be far off."}, "notes": ["The gradients are for atoms at rest. Vzz is the tensor's principal value of largest size. A coupling is the size of eQVzz/h, for the isotope's tabulated quadrupole moment Q (Stone, IAEA, INDC(NDS)-0833, 2021). A site's number counts its element's sites in the structure's order.", "The remaining notes are on the crystal's structure and ground state.", "r²SCAN puts Cu's and Ag's filled d levels too high, so such a compound's gap is typically 1 to 2 eV too narrow, and can close."], "caution": "The crystal's structure or ground state is in some doubt; see the notes after the results.", "structure": {"cell": {"a": 7.071, "c": 7.222}, "sites": [["Ag", "2a", 0, 0, 0], ["Ag", "8g", 0.094, 0.2521, 0.6671], ["Sc", "2c", 0, 0.5, 0.25], ["F", "8g", 0.0518, 0.329, 0.0016], ["F", "8g", 0.0709, 0.224, 0.3321]], "relaxed_in": "r²SCAN", "starting_structure": "a guess, made by putting other elements into another crystal's structure, and relaxing or resizing it with learned potentials"}, "values": {"sites": {"Ag1": {"Vzz_1e21_V_per_m2": 14.0, "asymmetry": 0.0}, "Ag2": {"Vzz_1e21_V_per_m2": -2.93, "asymmetry": 0.57}, "Sc": {"Vzz_1e21_V_per_m2": 0.3, "asymmetry": 0.0, "Vzz_axis": "along c", "isotope": "45Sc", "quadrupole_coupling_size_MHz": 1.61, "highest_NQR_line_MHz": 0.344}, "F1": {"Vzz_1e21_V_per_m2": 4.9, "asymmetry": 0.36}, "F2": {"Vzz_1e21_V_per_m2": -2.96, "asymmetry": 0.77}}}, "ground_state": {"method": "r²SCAN", "program": "dft", "energy_above_hull_meV_per_atom": 16, "magnetic_order": "none"}, "notes_on_the_results": {"notes": ["The remaining notes are on the crystal's structure and ground state.", "Learned potentials relaxed some other structures of this formula and put them higher, and DFT didn't calculate them, so one may still be lower."]}, "run_times": {"this_property": ["r²SCAN single point with electric field gradients (14 atoms, 6×6×6 k-mesh): 18 s on 4 vCPUs (AMD EPYC)."]}}